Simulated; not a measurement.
{"formula": "Ga2O3", "space_group": "Pbcn", "property": "large polarons", "method": {"name": "r²SCAN, by Fröhlich's model and Feynman's solution of it, from the band masses, the Born charges and the vibrations at Γ", "program": "dft", "known_error": "In our tests on six simple semiconductors and halides, the electrons' coupling lay within 20% of the value that follows from measurements in five (listed by Devreese, arXiv:cond-mat/0004497) and was half of it in CuCl (whose measured phonon we took from memory), and holes, edges of d or f bands and compounds of Pb, Bi or Po weren't tested."}, "notes": ["Masses are in electron masses, at the polar phonons' energy from each band edge, and α is the Fröhlich coupling. The model leaves out short-range forces, which can trap a carrier whatever its α.", "Here k is in the reciprocal vectors of the cell that is given.", "The remaining notes are on the crystal's structure and ground state.", "The gap in r²SCAN is typically 20 to 30% too narrow, by our tests."], "caution": "The crystal's structure or ground state is in some doubt; see the notes after the results.", "values": {"electron_frohlich_coupling": 1.13, "electron_polaron_binding_meV": 90, "electron_polaron_mass_m_e": 0.3, "hole_frohlich_coupling": null, "hole_polaron_binding_meV": null, "hole_polaron_mass_m_e": null, "mean_longitudinal_polar_phonon_meV": 78}, "structure": {"cell": {"a": 7.351, "b": 4.996, "c": 5.11}, "sites": [["Ga", "8d", 0.1138, 0.2473, 0.0286], ["O", "4c", 0, 0.9525, 0.25], ["O", "8d", 0.1538, 0.3925, 0.3971]], "relaxed_in": "r²SCAN", "starting_structure": "a calculated one from the Materials Cloud three-dimensional crystals database, as copied in the data set Massive Atomic Diversity"}, "ground_state": {"method": "r²SCAN", "program": "dft", "energy_above_hull_meV_per_atom": 77, "magnetic_order": "none"}, "notes_on_the_results": {"notes": ["ε∞ is 4.21 and ε₀ is 15.8, and 1/ε∞ − 1/ε₀, as a mean over directions, is 0.174. The longitudinal polar modes that screen most lie between 59 and 87 meV.", "Electrons, at Γ: the conductivity mass is 0.25, and α uses ⟨√m⟩² = 0.24. Summed over the polar modes, α is 1.13, and with a mean phonon of 78 meV the length √(ħ/2mω) is 14.2 Å. The polaron is bound by 89.9 meV, and its mass is 0.30.", "Holes, at a point near k = (0.24, 0, 0.19): the conductivity mass is 3.8, and α uses ⟨√m⟩² = 3.5. Summed over the polar modes, α is 4.29, and with a mean phonon of 78 meV the length √(ħ/2mω) is 3.7 Å. The polaron is bound by 358 meV, and its mass is 15. With the band's anisotropy, the coupling adds to the polaron's mass, to first order, as α = 5.66 would in a round band. By direction and band, the masses run from about 1.3 to 11 or more, so one mass stands for them only roughly. The polaron's mass is unsure, since at so strong a coupling it rises steeply with any error in α, and the carrier may trap itself. Many carriers would lie further from the edge than the band was followed, so the conductivity mass and the polaron's mass are rough. None of these numbers for the holes counts as a value, since in r²SCAN another valley at a point near k = (0, 0, 0.41), or a flat stretch of the band, lies within 0.05 eV of their edge, and the model leaves that out.", "Each band within 0.12 eV of an edge is calculated out to 0.4 Å⁻¹ from it, and interpolated smoothly between the calculated directions. The conductivity mass is from the carriers' mean squared speed in those bands, by Boltzmann's weights. Their kT is set to two fifths of the phonons' energy, so that a parabolic band's current would be carried at that energy.", "For the coupling and the range of masses, a band is taken as a parabola in each direction, which understates α and the polaron's mass where it flattens further out. Where it doesn't reach the phonons' energy, the parabola is fitted where it comes nearest to that, and is rough. In the coupling, a split-off band counts by its Boltzmann factor at 300 K, or is left out if it's over 0.04 eV away and flat in some direction. A polaron's mass is the conductivity mass times the factor that Feynman's whole solution gives for the ellipsoid that best fits its band.", "The remaining notes are on the crystal's structure and ground state.", "The crystal lies 77 meV per atom above another structure of this formula, a measured one (COD 2004987) in space group C2/m."]}, "run_times": {"this_property": ["r²SCAN DFPT Γ-point phonons, permittivity and Born charges with their ground state (20 atoms, 75 k-points, 75-point k-mesh for the density and further k-points of its own for the field's response): 37 s on 16 vCPUs (AMD EPYC).", "r²SCAN single point with band energies, 2 runs (20 atoms, 75 k-points): 4 s (bands at 56 k-points) and 12 s (bands at 196 k-points) on 16 vCPUs (AMD EPYC).", "r²SCAN single point with band energies, 3 runs (20 atoms, 75 k-points): from 12 s (bands at 18 k-points) to 19 s (bands at 38 k-points) on 4 vCPUs (Intel Xeon), summing to 50 s.", "Together these used 17 vCPU-minutes."]}}